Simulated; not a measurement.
{"formula": "Mn4Te3Se", "space_group": "P-6m2", "property": "magnetic ordering temperature, exchange couplings and magnons", "method": {"name": "r²SCAN linear response, with a classical Monte Carlo", "program": "The DFT code and UppASD 6.0.2"}, "notes": ["The spins are turned slightly, with all the electrons free to relax, and the energy is mapped on E = −Σ J e·e over pairs of unit vectors, so a positive J favours parallel spins.", "The magnons are from linear spin-wave theory without anisotropy.", "The Curie–Weiss temperature is much rougher than an ordering temperature, and can have the wrong sign where couplings compete.", "A coupling's neighbours are the number of such pairs that an atom of its first site has, on average.", "With the same couplings, quantum spins S would have mean-field and Curie–Weiss temperatures (S + 1)/S times as large as these classical ones.", "An element's sites are numbered as they come in the structure.", "The values leave out spin–orbit coupling.", "The remaining notes are on the crystal's structure and ground state.", "With spin–orbit coupling a gap in r²SCAN is usually too narrow, so it needn't be nearer the real one than the gap without.", "r²SCAN can choose the wrong magnetic order, or give one to a crystal that really has none."], "caution": "The crystal's structure or ground state is in some doubt; see the notes after the results.", "structure": {"cell": {"a": 4.05, "c": 13.105}, "sites": [["Mn", "2g", 0, 0, 0.1281], ["Mn", "2g", 0, 0, 0.3849], ["Te", "1c", "1/3", "2/3", 0], ["Te", "2i", "2/3", "1/3", 0.2563], ["Se", "1d", "1/3", "2/3", 0.5]], "relaxed_in": "r²SCAN", "starting_structure": "a calculated one from the Materials Project"}, "values": {"neel_temperature_K": 375, "mean_field_temperature_K": 501, "curie_weiss_temperature_K": -566, "model_keeps_the_order": true, "magnon_bandwidth_meV": 58, "fastest_magnon_speed_km_per_s": 26, "slowest_magnon_speed_km_per_s": 17, "mean_spins_with_what_they_induce_μB": {"Mn1": 4.73, "Mn2": 4.78}, "chief_couplings": [{"pair": "Mn2–Mn2", "distance_Å": 3.02, "neighbours": 1, "spins": "opposed", "J_meV": -32.0}, {"pair": "Mn2–Mn2", "distance_Å": 4.05, "neighbours": 6, "spins": "parallel", "J_meV": 0.01}, {"pair": "Mn2–Mn2", "distance_Å": 5.05, "neighbours": 6, "spins": "opposed", "J_meV": -5.2}, {"pair": "Mn1–Mn1", "distance_Å": 3.36, "neighbours": 1, "spins": "opposed", "J_meV": -34.9}, {"pair": "Mn1–Mn1", "distance_Å": 4.05, "neighbours": 6, "spins": "parallel", "J_meV": 0.9}, {"pair": "Mn1–Mn1", "distance_Å": 5.26, "neighbours": 6, "spins": "opposed", "J_meV": -5.8}, {"pair": "Mn1–Mn2", "distance_Å": 3.37, "neighbours": 1, "spins": "opposed", "J_meV": -32.4}, {"pair": "Mn1–Mn2", "distance_Å": 5.27, "neighbours": 6, "spins": "opposed", "J_meV": -5.6}]}, "ground_state": {"method": "r²SCAN", "program": "dft", "energy_above_hull_meV_per_atom": 62, "magnetic_order": "antiferromagnetic"}, "notes_on_the_results": {"notes": ["In this calculation it is an insulator.", "All of one atom's couplings add up to: Mn1 +135, Mn2 +124 meV. In such a sum each counts as positive where it favours this order. The model fades them out between 7 and 14 Å, and each sum is of the faded ones, though the chief couplings are given whole. In the model, parallel spins lie 138 meV per spin above this order, with the structure held.", "In the model this order is stable against every small turn, so no spiral, canting or other order lies lower.", "The response is on a k-mesh of 192 points, with a smearing of 0.05 eV.", "For Cr, Mn, Fe and Ni, r²SCAN's couplings are usually too strong (judging by Alaei et al., arXiv:2504.15764). Classical spins order too low, which partly hides that in the temperature.", "The remaining notes are on the crystal's structure and ground state.", "Without a U, the gap in r²SCAN of a compound with moments on an open d shell can be several times too narrow."]}, "run_times": {"this_property": ["r²SCAN single point (8 atoms, 98 k-points, spin-polarised, light settings): 11 s on 4 vCPUs (AMD EPYC).", "r²SCAN single point with exchange couplings (8 atoms, 192 k-points, spin-polarised): 3.0 min on 16 vCPUs (Intel Xeon).", "UppASD, classical Heisenberg Monte Carlo temperature scan with the model's ground state and spin waves (4 spins and 472 couplings per cell, supercells of some thousands of spins): 3.2 min on 2 vCPUs (AMD EPYC).", "Together these used 54 vCPU-minutes."]}}